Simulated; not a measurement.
{"formula": "GeSiO4", "space_group": "P3_121", "property": "vacancy", "of": {"defect": "Si vacancy", "charge": 0}, "method": {"name": "r²SCAN supercell, relaxed in a fixed cell", "program": "dft", "known_error": "In 25 pure metals the vacancy's energy was 0.3 eV from the measured one on average and up to 1.1 eV off, and five vacancies other than O's in compounds with a gap were 0.2 to 1.1 eV too low; no alloy or metallic compound was checked, and of magnetic compounds only two oxides, whose O vacancies were 0.3 and 0.9 eV too high."}, "notes": ["Only the neutral defect was calculated, though in a crystal with a gap a charged one may cost less.", "The remaining notes are on the crystal's structure and ground state.", "The gap in r²SCAN is typically 20 to 30% too narrow, by our tests."], "values": {"formation_energy_with_its_atom_put_in_its_element_eV": null, "element_as": null, "change_of_net_moment_muB": null}, "structure": {"cell": {"a": 4.95, "c": 11.063}, "sites": [["Ge", "3a", 0.4577, 0, "1/3"], ["Si", "3b", 0.4588, 0, "5/6"], ["O", "6c", 0.1063, 0.7015, 0.2791], ["O", "6c", 0.1254, 0.7195, 0.7867]], "relaxed_in": "r²SCAN", "starting_structure": "an ordered model of a disordered alloy, made by putting other elements into a structure from the Materials Project or the Crystallography Open Database and relaxing it with the learned potential PET-OMat"}, "ground_state": {"method": "r²SCAN", "program": "dft", "energy_above_hull_meV_per_atom": 41, "magnetic_order": "none"}, "notes_on_the_results": {"notes": ["Its energy isn't settled. Of the 79 atoms over 5.1 Å away, it moves 2 by more than the 0.5 Å that is allowed. The largest such move is O's 0.79 Å, so the supercell may be too small for it, or the crystal unstable. In a supercell of 126 atoms that repeats every 12.1 Å, the calculation gave 13.77 eV for the vacancy, against Si (space group Fd-3m). A lone vacancy's energy in this crystal may be very different, so nothing here counts as a value. A learned potential (PET-OMat) gave DFT its first guess. Six further starting structures for DFT had a new bond or two between the vacancy's anions. Those gave no clearly lower form."]}, "run_times": {"this_property": ["The learned potential PET-OMat, relaxations of a supercell with a vacancy (125 atoms, 1 defect position): 3.9 min on 16 vCPUs (AMD EPYC).", "r²SCAN relaxation in a fixed cell, 10 runs (4 k-points): from 53 s (126 atoms, 9 steps) to 2.3 min (125 atoms, 15 steps) on 16 vCPUs (AMD EPYC), summing to 15 min.", "r²SCAN single point, 21 runs: from 9 s (18 atoms, 84 k-points) to 67 s (125 atoms, 4 k-points, spin-polarised) on 16 vCPUs (AMD EPYC), summing to 18 min.", "r²SCAN single point (18 atoms, 28 k-points): 13 s on 4 vCPUs (AMD EPYC).", "Together these used 9.8 vCPU-hours.", "Its runs, timed or not, include those on the perfect crystal, but not any shared ones behind its element's energy."]}}